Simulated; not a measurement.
{"formula": "Ba2Fe2OSe2F2", "space_group": "I4/mmm", "property": "phonon spectrum", "method": {"name": "harmonic phonons by finite displacements in r²SCAN", "program": "The DFT code for the forces and phonopy 4.13 for the interpolation, with our own scripts for the force constants and sums", "known_error": "In our tests of r²SCAN on magnetic insulators, mostly with a U, the highest optical frequency at Γ, without any longitudinal shift, was typically 1% from the measured one and at worst 35% (17 crystals), and the entropy, which lacks the spins' part, up to 22% too low (4)."}, "notes": ["The force constants are from frozen waves at 8 distinct wavevectors, on a superlattice that is at least 11 Å across.", "In its magnetic state the force constants repeat in a cell 2 times the primitive one, in which modes are counted.", "The LO–TO splitting is from Born charges and ε∞ found by perturbation theory with PBEsol+U, on the crystal as relaxed in PBEsol+U, with a U of 3.5 eV on Fe, so the longitudinal modes and the highest frequency are less sure than the rest.", "The modes are counted in a larger cell than the crystal's primitive one, and each wave holds several of the crystal's own. So Γ, the zone's boundary and a wave that doubles the cell are here the larger cell's, and no frequency counts as the crystal's value at one of those.", "The sums over the modes are given whether or not the crystal survives to each temperature, and leave out anharmonicity, thermal expansion and the spins' part.", "An instability between the calculated wavevectors could be missed, as could a weak one to a uniform strain.", "The Debye temperature is that of a Debye spectrum with the same mean frequency, and can lie far from the usual one, which rests on the sound waves.", "The dispersion's lines are in the reciprocal axes of the conventional cell, and run from Γ up to the wave that doubles the cell in which modes are counted, so each point also has the modes that are folded onto it. A point with * is interpolated, which is least sure for the lowest branches, and can make a real mode imaginary. At ζ = 0 the longitudinal modes have their shift for that direction. The moments make some equivalent directions unlike. Each line is only one of those, and its indices don't say which.", "Wavevectors q are in the reciprocal axes of the conventional cell.", "The remaining notes are on the crystal's structure and ground state.", "r²SCAN can choose the wrong magnetic order, or give one to a crystal that really has none.", "r²SCAN puts the magnetic metals Cr, Fe and Co too low in energy beside many of their compounds, so this crystal's energy above the hull may be too high."], "caution": "The crystal's structure or ground state is in some doubt; see the notes after the results.", "values": {"has_imaginary_modes": false, "highest_frequency_cm-1": 412, "dispersion_in_the_larger_cell_cm-1": {"(ζ, 0, 0)": {"ζ = 0": [0, 0, 0, 60, 76, 76, 76, 80, 80, 81, 83, 91, 96, 108, 110, 114, 120, 121, 123, 124, 129, 129, 130, 133, 135, 145, 145, 152, 152, 158, 162, 165, 169, 180, 189, 189, 208, 212, 214, 221, 221, 228, 238, 254, 270, 270, 270, 304, 305, 314, 332, 350, 355, 404], "ζ = 1/2*": [58, 59, 71, 71, 79, 79, 79, 79, 92, 92, 101, 102, 106, 106, 109, 119, 119, 128, 130, 136, 136, 142, 142, 143, 145, 146, 146, 149, 150, 152, 159, 160, 172, 181, 198, 198, 228, 228, 228, 229, 240, 240, 241, 241, 244, 244, 269, 269, 270, 270, 317, 357, 385, 412], "ζ = 1": [43, 43, 44, 44, 58, 60, 62, 81, 83, 90, 93, 94, 96, 107, 110, 114, 120, 121, 123, 123, 127, 127, 130, 133, 135, 143, 145, 146, 152, 157, 158, 161, 176, 184, 188, 189, 208, 208, 212, 214, 221, 221, 228, 270, 270, 270, 293, 304, 305, 332, 332, 355, 355, 363]}, "(ζ, ζ, 0)": {"ζ = 0": [0, 0, 0, 60, 76, 76, 76, 80, 80, 81, 83, 91, 96, 108, 110, 114, 120, 121, 123, 125, 129, 129, 130, 132, 135, 145, 146, 151, 152, 158, 162, 165, 169, 180, 189, 189, 208, 212, 214, 221, 221, 228, 238, 254, 270, 270, 270, 304, 305, 314, 332, 350, 355, 404], "ζ = 1/4*": [52, 57, 62, 68, 68, 72, 79, 82, 83, 90, 105, 105, 107, 108, 114, 118, 120, 121, 122, 124, 129, 132, 136, 137, 139, 141, 143, 144, 146, 151, 156, 158, 178, 188, 199, 199, 205, 217, 217, 220, 235, 235, 239, 246, 249, 254, 278, 281, 292, 292, 336, 352, 364, 398], "ζ = 1/2": [43, 43, 44, 44, 58, 60, 62, 81, 83, 90, 93, 94, 96, 107, 110, 114, 120, 121, 123, 123, 127, 127, 130, 133, 135, 143, 145, 146, 152, 157, 158, 161, 176, 184, 188, 189, 208, 208, 212, 214, 221, 221, 228, 270, 270, 270, 293, 304, 305, 332, 332, 355, 355, 363]}, "(0, 0, ζ)": {"ζ = 0": [0, 0, 0, 60, 76, 76, 80, 80, 81, 83, 91, 93, 96, 108, 110, 114, 120, 121, 123, 123, 129, 129, 130, 132, 134, 135, 145, 146, 152, 157, 158, 162, 180, 180, 189, 189, 208, 208, 212, 214, 221, 221, 228, 270, 270, 270, 295, 304, 305, 332, 332, 355, 355, 358], "ζ = 1/2*": [22, 22, 32, 60, 62, 62, 81, 82, 83, 89, 89, 93, 93, 107, 114, 115, 115, 120, 123, 123, 128, 128, 132, 132, 138, 138, 139, 150, 150, 158, 158, 161, 177, 183, 188, 188, 208, 208, 212, 214, 221, 221, 228, 270, 270, 270, 294, 304, 304, 332, 332, 355, 355, 360], "ζ = 1": [43, 43, 44, 44, 58, 60, 62, 81, 83, 90, 93, 94, 96, 107, 110, 114, 120, 121, 123, 123, 127, 127, 130, 133, 135, 143, 145, 146, 152, 157, 158, 161, 176, 184, 188, 189, 208, 208, 212, 214, 221, 221, 228, 270, 270, 270, 293, 304, 305, 332, 332, 355, 355, 363]}}, "density_of_states": {"bin_width_cm-1": 25, "percent_of_modes": [0, 2, 8, 11, 13, 18, 9, 4, 8, 8, 5, 5, 1, 1, 3, 1, 1]}, "mean_frequency_cm-1": 171, "mean_frequency_by_element_cm-1": {"Ba": 104, "Fe": 143, "O": 307, "Se": 133, "F": 237}, "debye_temperature_of_the_mean_frequency_K": 328, "widest_gap_cm-1": 14, "branch_groups": [{"branches": 51, "range_cm-1": [0, 336], "kinetic_energy_percent": {"Ba": 23, "F": 23, "Se": 23, "Fe": 23}}, {"branches": 3, "range_cm-1": [350, 412], "kinetic_energy_percent": {"O": 91}}], "zero_point_energy_meV_per_atom": 31.8, "vibrational_free_energy_meV_per_atom": {"50 K": 31, "100 K": 27, "200 K": 8, "298 K": -22, "600 K": -157, "1000 K": -395}, "vibrational_entropy_J_per_K_mol_atoms": {"50 K": 3.6, "100 K": 11.6, "200 K": 24.8, "298 K": 33.8, "600 K": 50.6, "1000 K": 63.2}, "isochoric_heat_capacity_J_per_K_mol_atoms": {"50 K": 7.5, "100 K": 15.7, "200 K": 21.6, "298 K": 23.3, "600 K": 24.5, "1000 K": 24.8}, "isochoric_specific_heat_at_298_K_J_per_g_K": 0.351, "mean_on_site_force_constant_N_per_m": {"Ba": 104, "Fe": 78, "O": 95, "Se": 90, "F": 65}, "rms_displacement_along_one_axis_at_298_K_Å": {"Ba": 0.092, "Fe": 0.104, "O": 0.103, "Se": 0.09, "F": 0.107}, "rms_displacement_along_one_axis_at_0_K_Å": {"Ba": 0.037, "Fe": 0.05, "O": 0.064, "Se": 0.042, "F": 0.064}, "rms_displacement_by_axis_at_298_K_Å": {"Ba": {"c": 0.102, "perpendicular to c": 0.086}, "Fe": {"c": 0.109, "perpendicular to c": 0.102}, "O": {"c": 0.131, "perpendicular to c": 0.087}, "Se": {"c": 0.089, "perpendicular to c": 0.09}, "F": {"c": 0.113, "perpendicular to c": 0.103}}}, "structure": {"cell": {"a": 4.175, "c": 19.726}, "sites": [["Ba", "4e", 0, 0, 0.1695], ["Fe", "4c", 0, 0.5, 0], ["O", "2a", 0, 0, 0], ["Se", "4e", 0, 0, 0.4116], ["F", "4d", 0, 0.5, 0.25]], "relaxed_in": "r²SCAN", "starting_structure": "a measured one from the Crystallography Open Database"}, "ground_state": {"method": "r²SCAN", "program": "dft", "energy_above_hull_meV_per_atom": 31, "magnetic_order": "antiferromagnetic"}, "notes_on_the_results": {"notes": ["At Γ the optical modes are at 60, 76, 76, 76, 80 (×2), 81, 83, 91, 96, 108, 110, 114, 120, 121, 123, 123, 129, 129, 130, 132, 134, 135, 145, 146, 152, 157, 158, 162, 165, 180, 189 (×2), 208 (×2), 212, 214, 221, 221, 228, 254, 270, 270 (×2), 304, 305, 314, 332 (×2), 355 and 355 cm⁻¹. That is without the field of a longitudinal wave, with which the highest is 404 cm⁻¹.", "On the zone's boundary, where a wave doubles the cell, the lowest mode at each point is 43 cm⁻¹ at q = (0, 0, 1), 53 cm⁻¹ at q = (1/4, 1/4, 0), 56 cm⁻¹ at q = (1/4, 1/4, 1/2), 60 cm⁻¹ at q = (1/4, 1/4, 1) and 60 cm⁻¹ at q = (1/2, 0, 1/2). The softest has 42% of its kinetic energy on Fe, 35% on Se and 18% on Ba, and moves the atoms mostly perpendicular to c. Fe moves furthest.", "The forces are those of its calculated antiferromagnetic order at 0 K.", "The remaining notes are on the crystal's structure and ground state.", "Without a U, the gap in r²SCAN of a compound with moments on an open d shell can be several times too narrow."]}, "run_times": {"this_property": ["r²SCAN single point, 147 runs (spin-polarised): from 77 s (36 atoms, 96 k-points) to 12 min (72 atoms, 48 k-points) on 16 vCPUs, summing to 11 h.", "PBEsol+U single point, 3 runs (36 atoms, spin-polarised): from 16 s (18 k-points) to 25 s (75 k-points) on 16 vCPUs (AMD EPYC), summing to 59 s.", "PBEsol+U search for the lowest filling of the orbitals (36 atoms, 9 k-points, spin-polarised, light settings): 80 s on 16 vCPUs (AMD EPYC).", "PBEsol+U relaxation (36 atoms, 18 k-points, spin-polarised, 6 steps): 36 s on 16 vCPUs (AMD EPYC).", "PBEsol+U single point with band energies, 3 runs (36 atoms, 75 k-points, spin-polarised): from 59 s (bands at 35 k-points) to 79 s (bands at 61 k-points) on 16 vCPUs (AMD EPYC), summing to 3.5 min.", "PBEsol+U DFPT permittivity and Born charges with their ground state (36 atoms, 24 k-points, 192-point k-mesh for the field's response in a reduced basis, spin-polarised): 23 min on 32 vCPUs (Intel Xeon).", "phonopy, phonon spectrum and thermal properties from given force constants (18 atoms): 5 s on 4 vCPUs (AMD EPYC).", "phonopy, phonon density of states from given force constants (18 atoms): 3 s on 4 vCPUs (AMD EPYC).", "phonopy, phonon dispersion from given force constants (18 atoms): 2 s on 4 vCPUs (AMD EPYC).", "Together these used 189 vCPU-hours."]}}